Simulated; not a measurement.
{"formula": "Rb2SnSeS2", "space_group": "C2/m", "property": "band gap", "method": {"name": "HSE06, without phonons or spin–orbit coupling, but for the values that name the coupling", "program": "dft", "known_error": "In our tests on 150 semiconductors to which it gave 1 to 4 eV, HSE06 missed the measured gap by 0.3 eV on average, and was up to about 1 eV too narrow in ionic ones."}, "notes": ["The change that spin–orbit coupling makes to the gap is from HSE06 made self-consistent with it.", "Coordinates of k are in the reciprocal axes of the conventional cell."], "values": {"band_gap_eV": 3.02, "gap_type": "indirect", "valence_top_at": "zone-boundary point k = (1, 0, 0)", "conduction_bottom_at": "Γ", "least_direct_gap_eV": 3.14, "least_direct_gap_at": "Γ", "band_gap_with_spin_orbit_eV": 3.0, "least_direct_gap_with_spin_orbit_eV": 3.07}, "structure": {"cell": {"a": 13.99, "b": 7.031, "c": 10.018, "beta": 125.85}, "sites": [["Rb", "4i", 0.0781, 0, 0.3639], ["Rb", "4i", 0.3002, 0, 0.1711], ["Sn", "4i", 0.3748, 0, 0.8071], ["Se", "4i", 0.3858, 0, 0.5705], ["S", "4g", 0, 0.2415, 0], ["S", "4i", 0.1938, 0, 0.7711]], "relaxed_in": "r²SCAN+rVV10", "starting_structure": "a calculated one, made by putting other elements into a structure from the Materials Project or the Crystallography Open Database and relaxing it with the learned potential PET-OMat"}, "ground_state": {"method": "r²SCAN+rVV10", "program": "dft", "energy_above_hull_meV_per_atom": 0, "band_gap_eV": 2.42, "band_gap_with_spin_orbit_eV": 2.41, "magnetic_order": "none"}, "run_times": {"this_property": ["HSE06 single point with band energies, 2 runs (12 atoms): 12 s (12 k-points, bands at 1 k-point) and 38 s (30 k-points, bands at 5 k-points) on 16 vCPUs (Intel Xeon).", "HSE06+SOC single point with band energies (12 atoms, 12 k-points, bands at 1 k-point): 97 s on 16 vCPUs (Intel Xeon).", "Together these used 39 vCPU-minutes."]}}